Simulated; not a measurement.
{"fragment": "C2H4", "formula": "C2H4", "face": "NbSi₂(10-12)", "about": "Part of a network of reactions for the thermal atomic layer deposition of NbSi2 on itself. The slab was cut from the crystal at rev-vdW-DF2's lattice (a = 4.810, c = 6.607 Å), and is 7.6 Å thick, with its lowest 52% of atoms held and Si outermost. In rev-vdW-DF2 it had the lowest surface energy, by only 1 to 3%, of 24 endings of 6 low-index faces that aren't polar, each in its smallest cell, at chemical potentials midway between those of the film's equilibria with its two neighbouring solids. In rev-vdW-DF2's tests of this slab with Cl, CO and an adatom, a finer k-mesh than the energies' moved an energy of adsorption by up to 0.006 eV (0.5%), a wider cell (where the site was the same) by 0.01 eV (1.0%), and more held layers by 0.03 eV (2.5%), where the percentages are of those energies' mean size.", "method": "Plane-wave PAW DFT. rev-vdW-DF2 made the structures and vibrations, from starts that learned potentials proposed, and r²SCAN+rVV10, optB88-vdW and RPBE are single points on those structures. optB88-vdW is close kin to rev-vdW-DF2, so their agreement shows little, and RPBE has no dispersion, so it binds large fragments too weakly. A star marks what is adsorbed. Each fragment is alone in its cell on a clean face, where a film that grows is crowded and rough. Energies are electronic, with no zero-point energy unless they say so. The slab is Nb27Si60, with its lowest 45 atoms held, in a cell of 1.53 nm² by 22.5 Å, with a dipole correction. Its k-mesh is 2×2 shifted for structures and 3×3 shifted for energies, which are extrapolated from a Gaussian smearing of 0.2 eV. Each energy had a search for lower electronic states. rev-vdW-DF2's also tested for a magnet, and the other methods have spin only where it found one. Free molecules and solids were relaxed in rev-vdW-DF2 too, in cells and meshes of their own, and each method has one cutoff for them and the slab. Atoms count as bonded within 1.22 times the sum of their covalent radii plus 0.1 Å, and hollows of different stacking aren't told apart. Wavenumbers are with the slab held still, so by the reduced mass the stretch of a bond to one of its atoms is too low, by up to about half where that atom is much the lighter.", "search": "The learned potential PET-MAD relaxed 40 starts, which were made by docking it at random sites. It then tried 16 changes to the lowest. Another learned potential relaxed 96 more starts. DFT relaxed 5 of the proposed structures.", "known_errors": ["Against 9 binding energies of H, O and small molecules on Ru, Rh and Ir, derived from measurements, the mean absolute error was 0.33 eV (29% of the mean size) in rev-vdW-DF2, 0.49 (43%) in r²SCAN+rVV10, 0.33 (29%) in optB88-vdW and 0.29 (25%) in RPBE. In rev-vdW-DF2, all of them were too strong. RPBE's error is mostly that of NH₃ and two alkanes, which it binds too weakly or not at all. In rev-vdW-DF2, 7 differences between them of over 0.2 eV (0.61 on average) were 25% off, and 100% had the right sign. So rev-vdW-DF2 missed our pass mark (0.2 eV and 25%, with differences under 50% off and 85% right in sign). Trends between faces are barely tested. No measured case had a halogen, a precursor or a large ligand, or was on Mo or a compound.", "A random 75 early fragments were searched again, about three times as hard and from another seed. In rev-vdW-DF2 that found a state over 0.1 eV lower (3% of a mean formation energy) in 6 of them, by at most 0.8 eV. The larger ones among them had had about 50 to 65 starts on PET-MAD, where later ones have 112."], "adsorption_energy_eV": {"reaction": "C2H4(g) → C2H4*", "rev-vdW-DF2": -1.16, "r²SCAN+rVV10": -1.36, "optB88-vdW": -1.1, "RPBE": -0.48, "range": "0.88 eV, 86% of their mean size (0.26 eV without RPBE)", "signs": "agree"}, "formation_energy_eV": {"reaction": "2 CH4(g) → C2H4* + 2 H2(g)", "rev-vdW-DF2": 1.2, "r²SCAN+rVV10": 1.26, "optB88-vdW": 1.21, "RPBE": 1.95, "range": "0.75 eV, 53% of their mean size (0.06 eV without RPBE)", "signs": "agree"}, "desorption": {"about": "Whole, by detailed balance with an ideal gas, assuming that every collision sticks with no barrier, on 15 sites a nm². It may react sooner. The adsorbate's atoms vibrate harmonically on a rigid slab, with imaginary modes and those under 50 cm⁻¹ raised to that, which understates the entropy of what is loosely bound.", "°C": [200, 300, 400], "rev-vdW-DF2_zero_point_change_on_adsorbing_eV": 0.05, "free_energy_of_adsorption_at_10_Pa_eV": {"rev-vdW-DF2": [0.11, 0.37, 0.63], "r²SCAN+rVV10": [-0.09, 0.17, 0.43], "optB88-vdW": [0.17, 0.43, 0.69], "RPBE": [0.79, 1.05, 1.31]}, "log10_rate_constant_per_s": {"rev-vdW-DF2": [5.4, 7.4, 8.8], "r²SCAN+rVV10": [3.2, 5.7, 7.3], "optB88-vdW": [6.0, 7.9, 9.3], "RPBE": [12.6, 13.4, 13.9], "range": [9.4, 7.7, 6.6], "range_without_RPBE": [2.8, 2.2, 2.0]}}, "in_rev-vdW-DF2": {"bonded": "C to 1 Si (×2)", "bonds_to_the_slab_Å": {"C1–Si(s)": [1.94], "C4–Si(s)": [1.96]}, "own_bonds_Å": {"C1–H2": 1.1, "C1–H3": 1.13, "C1–C4": 1.56, "C4–H5": 1.1, "C4–H6": 1.1}, "bader_charge_e": -1.21, "bader_charges_e": {"C1": -0.66, "H2": 0.04, "H3": -0.04, "C4": -0.59, "H5": 0.02, "H6": 0.02}, "work_function_eV": {"clean": 4.98, "with_it": 4.59}, "largest_move_of_a_slab_atom_Å": 0.2, "wavenumbers_cm-1": "113 228 282 461 528 640 709 900 985 1042 1153 1198 1367 1391 2620 2919 2958 2973", "poses_and_their_eV_above_it_on_the_structures_mesh": [["C to 1 Si (×2)", 0.0], ["C to 1 Nb and 1 Si; H to 1 Nb; C to 1 Si", 0.02], ["C to 1 Si (×2); H to 1 Nb", 0.14], ["C to 1 Nb and 1 Si; H to 1 Nb; C to 1 Si", 0.17], ["C to 1 Si (×2)", 0.2]], "structure_Å": "C1 0.00 0.00 1.36; H2 0.11 -0.57 2.30; H3 0.98 0.56 1.28; C4 -1.15 1.04 1.44; H5 -2.03 0.57 1.91; H6 -0.86 1.89 2.08; Si(s) -0.45 -1.24 -0.06; Si(s) -1.64 1.75 -0.32"}, "run_times": ["a search for a fragment's poses with the learned potential PET-MAD (93 atoms): 206 s on 16 vCPUs (AMD EPYC).", "relaxations with a learned potential, and not DFT (93 atoms): 11 s on one shared H100.", "rev-vdW-DF2 relaxation of a slab, 6 runs (87 to 93 atoms): 33 to 190 s each on 16 vCPUs (AMD EPYC, Intel Xeon).", "rev-vdW-DF2 single point on a slab, with a search for lower electronic states, 4 runs (87 to 93 atoms): 16 to 201 s each on 16 vCPUs (AMD EPYC).", "r²SCAN+rVV10 single point on a slab, with a search for lower electronic states, 2 runs (87 to 93 atoms): 126 to 425 s each on 16 vCPUs (AMD EPYC, Intel Xeon).", "optB88-vdW single point on a slab, with a search for lower electronic states, 2 runs (87 to 93 atoms): 36 to 238 s each on 16 vCPUs (AMD EPYC, Intel Xeon).", "RPBE single point on a slab, with a search for lower electronic states, 2 runs (87 to 93 atoms): 31 to 166 s each on 16 vCPUs (AMD EPYC, Intel Xeon).", "rev-vdW-DF2 force constants of an adsorbate by finite differences in the DFT code (93 atoms): 1,001 s on 16 vCPUs (Intel Xeon)."]}